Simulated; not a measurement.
{"material": "amorphous Ti₅₁Al₂₅La₂₄ oxide", "family": "amorphous high-κ oxides", "design": {"base": "Ti", "second": "Al", "second_percent": 25, "third": "La", "third_percent": 24, "fourth": null, "fourth_percent": 0, "nitrogen": 0}, "nominal_atomic_percent": {"Al": 9.07, "La": 8.71, "O": 63.7, "Ti": 18.51}, "method": "One cell of this glass, which learned potentials quenched from the melt and DFT then relaxed. One cell's values scatter about the glass's. Springs kept the hot anions from pairing. So fast a quench leaves more disorder than a real glass has, and the composition may really crystallise or unmix. VASP then calculated the cells in r²SCAN+rVV10 at one k-point, without spin. A cell counts as relaxed if no force is over 0.15 eV/Å. A learned potential proposes how the ions follow a strain or a field, and directions in which it slides are pinned. That can leave one cell's modulus a fifth too high. The moduli are Voigt's averages, an upper bound. Neighbours are counted within 1.32 times the cation's usual distance to its three nearest anions, and their means are over the cations. The mean bond length averages each kind of bond's median. The formation energy is from the elements' crystals and molecules, whose runs had their own cutoff and k-meshes, with no correction. The electrons' responses are plain r²SCAN's. The spectrum is of independent electrons on a finer mesh, with the empty bands raised by HSE06's shift. Tauc's line is fitted where α is 30,000 to 200,000 per cm, and no gap is given where it ends well below the cells' lowest transitions. The index is at 633 nm, from ε∞ in a finite field, with that spectrum's dispersion.", "check_against_measurements": {"summary": "Against measurements on dense films and bulk glasses of oxides and oxynitrides, this method's mean error, and its root-mean-square error in a change, were: density 1% low and 5% (45 cases); Young's modulus 18% low and 21% (29 cases); index 1% high and 3% (34 cases); dielectric constant κ 3% low and 37% (76 cases); Tauc gap 13% low and 23% (31 cases, and 1 with no value). Over amorphous materials of all sorts, they were 1% high and 2% for 50 bond lengths, and 1% high and 13% for 53 coordination numbers. No formation energy or thermal conductivity was compared.", "properties": {"density": {"bar": "met", "least_change_taken_as_resolved": "12%"}, "Young's modulus": {"bar": "missed, with an error in a change of 21% (23% among films), against a bar of 11% and 64% for predicting no change", "least_change_taken_as_resolved": "26%"}, "refractive index": {"bar": "missed, with an error in a change of 4.1% among films, against a bar of 3.5% and 19% for predicting no change", "least_change_taken_as_resolved": "7%"}, "dielectric constant κ": {"bar": "missed, with an error in a change of 37% (45% among films), against a bar of 15% and 90% for predicting no change", "least_change_taken_as_resolved": "57%"}, "Tauc gap": {"bar": "missed, with an error in a change of 23%, against a bar of 9% and 39% for predicting no change", "least_change_taken_as_resolved": "26%"}, "mean bond length": {"bar": "missed, with an error in a change of 2.7% among films, against a bar of 2% and 22% for predicting no change", "least_change_taken_as_resolved": "4%"}, "mean coordination number": {"bar": "missed, with an error in a change of 13% (15% among films), against a bar of 10% and 69% for predicting no change", "least_change_taken_as_resolved": "17%"}}}, "atoms_in_the_cell": {"Al": 9, "La": 9, "O": 65, "Ti": 19}, "density_g_per_cm3": 4.447, "youngs_modulus_gpa": 112.937, "mean_coordination": 5.73, "mean_bond_length_angstrom": 2.096, "formation_energy_ev_per_atom": -3.425, "static_dielectric_constant": 25.731, "refractive_index": 2.13, "tauc_gap_ev": 4.268, "bulk_modulus_gpa": 98.947, "shear_modulus_gpa": 43.114, "electronic_dielectric_constant": 4.338, "hse06_gap_between_levels_at_gamma_ev": 4.386, "failures": [], "structure_from_the_learned_potential": {"cubic_cell_side_angstrom": 10.879, "positions_angstrom": {"Al": [[1.682, 10.588, 2.722], [6.479, 1.492, 9.512], [10.196, 0.331, 9.642], [1.82, 9.616, 0.162], [7.204, 1.98, 6.785], [7.908, 4.609, 6.135], [0.564, 1.883, 7.222], [9.036, 7.389, 6.564], [0.027, 1.504, 4.177]], "La": [[5.07, 1.01, 1.53], [2.549, 3.498, 2.369], [2.997, 0.312, 5.716], [7.248, 9.926, 4.058], [8.257, 4.98, 9.057], [6.9, 8.176, 0.381], [5.387, 7.046, 5.94], [6.414, 4.797, 2.442], [0.27, 4.993, 5.195]], "O": [[0.328, 0.829, 5.801], [8.45, 3.157, 2.07], [9.269, 5.588, 6.75], [9.56, 0.998, 3.169], [1.1, 4.326, 9.534], [1.083, 3.565, 6.937], [9.453, 8.146, 0.204], [4.238, 10.636, 3.786], [0.379, 3.367, 1.356], [6.31, 9.289, 9.067], [5.578, 2.715, 6.569], [9.544, 3.761, 10.422], [1.992, 1.783, 10.526], [8.538, 7.646, 8.338], [8.054, 5.539, 0.625], [3.582, 3.34, 8.774], [2.761, 6.187, 9.068], [6.533, 3.194, 9.095], [10.072, 2.998, 4.575], [10.821, 7.574, 2.639], [7.862, 7.098, 5.191], [0.429, 9.85, 9.819], [1.692, 7.839, 0.336], [3.938, 4.851, 6.854], [5.403, 5.532, 9.483], [1.235, 8.988, 6.819], [7.031, 1.251, 2.88], [3.254, 2.772, 4.755], [10.465, 7.409, 5.34], [1.754, 6.101, 6.721], [0.4, 7.218, 8.907], [10.567, 1.72, 8.697], [5.398, 8.211, 4.016], [6.552, 5.258, 7.105], [9.56, 9.303, 3.854], [1.514, 1.374, 3.238], [2.872, 7.825, 2.854], [5.371, 6.462, 1.192], [4.835, 1.177, 10.01], [8.003, 7.807, 2.512], [7.202, 1.277, 0.186], [0.025, 5.823, 0.753], [8.393, 10.177, 1.511], [1.625, 5.381, 3.317], [9.238, 9.293, 6.545], [2.676, 5.595, 0.788], [10.018, 1.231, 0.263], [8.941, 10.108, 9.166], [4.325, 10.844, 7.68], [0.484, 10.034, 1.532], [2.948, 10.246, 1.535], [4.463, 8.087, 10.294], [6.547, 9.269, 6.375], [5.68, 9.558, 1.752], [9.368, 5.436, 3.193], [2.958, 10.157, 9.716], [8.345, 3.237, 7.137], [1.367, 9.812, 4.28], [2.153, 1.275, 7.682], [7.142, 0.743, 8.041], [7.449, 3.906, 4.581], [7.751, 1.16, 5.336], [4.984, 5.127, 4.35], [3.77, 8.143, 7.511], [4.784, 3.268, 1.887]], "Ti": [[4.208, 6.389, 10.682], [1.59, 6.818, 2.164], [7.555, 9.732, 7.767], [9.95, 8.494, 9.44], [4.296, 9.044, 2.86], [1.952, 7.526, 7.705], [3.125, 1.173, 9.236], [1.235, 6.153, 10.371], [4.422, 9.402, 8.73], [5.228, 4.183, 8.264], [10.855, 9.287, 5.454], [9.476, 4.616, 1.297], [2.273, 4.505, 8.052], [9.128, 7.138, 3.726], [8.537, 1.172, 1.446], [4.521, 3.778, 5.447], [9.86, 9.099, 1.939], [0.28, 2.792, 10.569], [8.3, 2.342, 3.982]]}}, "structure_relaxed_by_dft": {"cubic_cell_side_angstrom": 10.873, "positions_angstrom": {"Al": [[1.695, 10.581, 2.715], [6.474, 1.491, 9.498], [10.184, 0.332, 9.649], [1.824, 9.602, 0.152], [7.203, 1.976, 6.767], [7.901, 4.61, 6.132], [0.537, 1.882, 7.222], [9.03, 7.388, 6.565], [0.023, 1.498, 4.169]], "La": [[5.074, 0.99, 1.514], [2.551, 3.498, 2.373], [2.986, 0.34, 5.7], [7.248, 9.917, 4.041], [8.262, 4.959, 9.049], [6.912, 8.164, 0.376], [5.387, 7.039, 5.945], [6.406, 4.788, 2.424], [0.267, 5.001, 5.195]], "O": [[0.303, 0.829, 5.799], [8.44, 3.154, 2.062], [9.265, 5.587, 6.747], [9.551, 0.991, 3.169], [1.095, 4.329, 9.531], [1.082, 3.554, 6.933], [9.461, 8.143, 0.208], [4.224, 10.636, 3.767], [0.372, 3.364, 1.372], [6.311, 9.303, 9.076], [5.58, 2.713, 6.577], [9.543, 3.761, 10.423], [1.988, 1.782, 10.518], [8.531, 7.64, 8.337], [8.046, 5.548, 0.615], [3.569, 3.32, 8.749], [2.758, 6.178, 9.064], [6.518, 3.199, 9.116], [10.069, 2.999, 4.562], [10.818, 7.563, 2.643], [7.852, 7.094, 5.201], [0.425, 9.845, 9.815], [1.718, 7.826, 0.337], [3.937, 4.848, 6.851], [5.386, 5.541, 9.483], [1.234, 8.977, 6.814], [7.038, 1.246, 2.858], [3.253, 2.781, 4.766], [10.456, 7.404, 5.342], [1.75, 6.094, 6.728], [0.406, 7.21, 8.91], [10.545, 1.726, 8.706], [5.394, 8.226, 4.031], [6.545, 5.252, 7.106], [9.556, 9.287, 3.849], [1.515, 1.375, 3.237], [2.869, 7.827, 2.858], [5.361, 6.473, 1.196], [4.834, 1.151, 9.988], [7.986, 7.791, 2.518], [7.206, 1.244, 0.168], [0.022, 5.824, 0.756], [8.398, 10.16, 1.511], [1.622, 5.373, 3.319], [9.242, 9.286, 6.552], [2.67, 5.585, 0.798], [10.023, 1.231, 0.277], [8.932, 10.1, 9.171], [4.306, 10.846, 7.659], [0.498, 10.017, 1.525], [2.953, 10.239, 1.516], [4.462, 8.096, 10.279], [6.547, 9.265, 6.379], [5.696, 9.553, 1.759], [9.358, 5.432, 3.175], [2.943, 10.146, 9.692], [8.338, 3.236, 7.134], [1.362, 9.817, 4.278], [2.12, 1.261, 7.68], [7.141, 0.753, 8.031], [7.443, 3.903, 4.583], [7.735, 1.16, 5.315], [5.003, 5.144, 4.357], [3.772, 8.139, 7.51], [4.782, 3.251, 1.894]], "Ti": [[4.198, 6.401, 10.681], [1.59, 6.811, 2.161], [7.55, 9.738, 7.768], [9.946, 8.491, 9.431], [4.301, 9.03, 2.856], [1.958, 7.527, 7.706], [3.118, 1.181, 9.213], [1.24, 6.144, 10.361], [4.424, 9.408, 8.721], [5.223, 4.19, 8.27], [10.848, 9.286, 5.456], [9.477, 4.625, 1.298], [2.268, 4.5, 8.038], [9.116, 7.131, 3.726], [8.524, 1.161, 1.442], [4.537, 3.783, 5.447], [9.867, 9.088, 1.938], [0.286, 2.785, 10.573], [8.297, 2.347, 3.964]]}}, "run_times": ["melt and quench on the learned potential PET-MAD-S 1.6 (with VASP's single points, to correct its pressure), 6 runs (99 to 102 atoms): 5,971 to 8,299 s each on 4 vCPUs (AMD EPYC).", "r²SCAN+rVV10 relaxation in VASP, 6 runs (99 to 102 atoms): 316 to 7,504 s each on 16 vCPUs (AMD EPYC, Intel Xeon).", "r²SCAN response to a field in VASP, 4 runs (99 to 102 atoms): 1,108 to 1,602 s each on 16 vCPUs (AMD EPYC, Intel Xeon).", "r²SCAN+rVV10 force constants in VASP, 4 runs (99 to 102 atoms): 705 to 1,070 s each on 16 vCPUs (AMD EPYC, Intel Xeon).", "r²SCAN+rVV10 elastic constants in VASP, 6 runs (99 to 102 atoms): 972 to 2,674 s each on 16 vCPUs (AMD EPYC, Intel Xeon).", "HSE06 levels in VASP, 4 runs (99 to 102 atoms): 209 to 508 s each on 16 vCPUs (AMD EPYC, Intel Xeon).", "r²SCAN optical spectrum in VASP, 4 runs (99 to 102 atoms): 675 to 1,033 s each on 16 vCPUs (AMD EPYC, Intel Xeon)."]}